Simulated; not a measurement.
{"formula": "Sc4GeAs2S", "space_group": "P2/m", "property": "electric field gradients and quadrupole couplings", "method": {"name": "r²SCAN", "program": "dft", "known_error": "In our tests on 74 crystals, 83 quadrupole couplings of various elements lay typically 10% from the measured ones, and within 25% four times in five, though small ones can be far off."}, "notes": ["The gradients are for atoms at rest. Vzz is the tensor's principal value of largest size. A coupling is the size of eQVzz/h, for the isotope's tabulated quadrupole moment Q (Stone, IAEA, INDC(NDS)-0833, 2021). A site's number counts its element's sites in the structure's order."], "caution": "Some of these results are doubtful; see the notes after them.", "values": {"sites": {"Sc1": {"Vzz_1e21_V_per_m2": -2.37, "asymmetry": 0.04, "isotope": "45Sc", "quadrupole_coupling_size_MHz": 12.6, "highest_NQR_line_MHz": 2.71}, "Sc2": {"Vzz_1e21_V_per_m2": 2.06, "asymmetry": 0.05, "isotope": "45Sc", "quadrupole_coupling_size_MHz": 10.9, "highest_NQR_line_MHz": 2.35}, "Ge": {"Vzz_1e21_V_per_m2": 2.0, "asymmetry": 1.0, "isotope": "73Ge", "quadrupole_coupling_size_MHz": 9.5, "highest_NQR_line_MHz": 1.45}, "As1": {"Vzz_1e21_V_per_m2": 0.48, "asymmetry": 0.11, "Vzz_axis": "at 50° to its shortest bond (to Sc)", "isotope": "75As", "quadrupole_coupling_size_MHz": 3.62, "highest_NQR_line_MHz": 1.82}, "As2": {"Vzz_1e21_V_per_m2": 0.96, "asymmetry": 0.1, "Vzz_axis": "at 73° to its shortest bond (to Sc)", "isotope": "75As", "quadrupole_coupling_size_MHz": 7.23, "highest_NQR_line_MHz": 3.62}, "S": {"Vzz_1e21_V_per_m2": -0.93, "asymmetry": 0.6, "isotope": "33S", "quadrupole_coupling_size_MHz": 1.57, "highest_NQR_line_MHz": 0.829}}}, "structure": {"cell": {"a": 6.638, "b": 3.829, "c": 6.667, "beta": 109.28}, "sites": [["Sc", "2m", 0.2493, 0, 0.7529], ["Sc", "2n", 0.2485, 0.5, 0.2509], ["Ge", "1a", 0, 0, 0], ["As", "1e", 0.5, 0.5, 0], ["As", "1g", 0.5, 0, 0.5], ["S", "1f", 0, 0.5, 0.5]], "relaxed_in": "r²SCAN", "starting_structure": "a calculated one from the Alexandria database"}, "ground_state": {"method": "r²SCAN", "program": "dft", "energy_above_hull_meV_per_atom": 20, "magnetic_order": "none"}, "notes_on_the_results": {"notes": ["At As2, a coarser mesh of k-points changes the gradient by 6%.", "By Löwdin's projections, As1's p orbital along the axis of Vzz holds 1.38 electrons, and the two across it 1.38 each on average; As2's p orbital along the axis of Vzz holds 1.39 electrons, and the two across it 1.38 each on average. These counts move charge from anions to cations, so they compare only between sites with like neighbours, and to about 0.03 electron. In our tests an imbalance of under 0.2 electron followed the gradient poorly.", "At Sc1, Sc2, Ge and S, a coarser mesh of k-points may change the gradient by up to a quarter, or by 0.04 × 10²¹ V/m² where it is small.", "Where the asymmetry is near 1, Vzz's sign and axis say little."]}, "run_times": {"this_property": ["r²SCAN single point with electric field gradients, 2 runs (8 atoms): 17 s (1,170 k-points) and 31 s (2,376 k-points) on 16 vCPUs (AMD EPYC).", "r²SCAN single point (8 atoms, 560 k-points): 13 s on 16 vCPUs (AMD EPYC).", "Together these used 16 vCPU-minutes."]}}